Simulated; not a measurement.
{"formula": "FeIr2", "space_group": "Cm", "property": "plasma frequency and Fermi velocity", "method": {"name": "r²SCAN", "program": "The DFT code and BoltzTraP2 26.3.1", "known_error": "In our tests on 28 metals, its plasma frequencies missed the measured ones by 13% in the median and were mostly too high, most of all in the magnets Fe and FeSn, at 1.7 and 2.6 times the measured."}, "notes": ["BoltzTraP2 interpolated the bands from 2486 irreducible k-points. The sums over the Fermi surface are at 300 K, without spin–orbit coupling. The plasma frequency is Drude's, unscreened. All electrons are taken to have one mean free path λ, which isn't calculated. Correlations that make electrons heavier are left out.", "These are the figures of the magnetic order that is given, and can change much with that order.", "The remaining notes are on the crystal's structure and ground state.", "r²SCAN puts the magnetic metals Cr, Fe and Co too low in energy beside many of their compounds, so one that has been made can seem unstable, most of all where that element is among its competing phases.", "r²SCAN can give a metal moments that are too large, or that the real one lacks, and can choose the wrong order."], "values": {"plasma_frequency_eV": 4.22, "rms_fermi_velocity_1e5_m_per_s": 3.55, "resistivity_times_mean_free_path_1e-16_ohm_m2": 11.5, "lowest_plasma_frequency_eV": 2.47, "highest_plasma_frequency_eV": 5.82, "resistivity_times_mean_free_path_along_best_axis_1e-16_ohm_m2": 6.76, "resistivity_times_mean_free_path_along_worst_axis_1e-16_ohm_m2": 21.9}, "structure": {"cell": {"a": 9.772, "b": 2.71, "c": 6.382, "beta": 104.5}, "sites": [["Fe", "2a", 0, 0, 0], ["Fe", "2a", 0.3303, 0, 0.6766], ["Ir", "2a", 0.0527, 0, 0.6213], ["Ir", "2a", 0.3876, 0, 0.2829], ["Ir", "2a", 0.6657, 0, 0.3398], ["Ir", "2a", 0.7245, 0, 0.9485]], "relaxed_in": "r²SCAN", "starting_structure": "a calculated one from the Alexandria database"}, "ground_state": {"method": "r²SCAN", "program": "dft", "energy_above_hull_meV_per_atom": 36, "magnetic_order": "antiferromagnetic"}, "notes_on_the_results": {"notes": ["The plasma frequency is 5.82 eV along b, 3.68 at 22° from the normal to the ab plane and 2.47 at 7° from [10−1], with a root mean square of 4.22. On their own k-mesh, these sums have 0.74 states per eV and atom at the Fermi level.", "The resistivity times λ is 6.76 × 10⁻¹⁶ Ω m² along b, 14.6 at 17° from the normal to the ab plane and 21.9 at 17° from a, with a harmonic mean of 11.5."]}, "run_times": {"this_property": ["r²SCAN single point with band energies, 13 runs (12 atoms, 576 k-points, spin-polarised): from 36 s (bands at 130 k-points) to 82 s (bands at 415 k-points) on 16 vCPUs (AMD EPYC), summing to 15 min.", "BoltzTraP2, band interpolation and Boltzmann transport, 4 runs (12 atoms, 26 bands): from 6 s (130 irreducible k-points) to 43 s (2,486 irreducible k-points) on 4 vCPUs (AMD EPYC), summing to 71 s.", "Together these used 4.1 vCPU-hours."]}}